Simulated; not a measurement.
{"formula": "MoMnIrSi", "space_group": "F-43m", "property": "magnetic ground state among collinear orders", "method": {"name": "r²SCAN", "program": "dft", "known_error": "On metals of V to Ni other than oxides and halides in our tests, it told rightly whether a magnet has a net moment or is an antiferromagnet in 82 of 96, made strong magnets' net moments 14% too large on average, and gave moments to 13 of 22 that have no magnetic order. Its competing phases and elements may have used any of our builds. Put on one zero, their energies agreed within 0.13 meV per atom in nine of ten, but about one magnetic run in fifty ended in another state."}, "notes": ["The moments are spins alone, and a site's is that within a sphere whose radius is about 0.4 of its atom's shortest bond.", "The values with spin–orbit coupling rest on a further run, with no atom moved and the spins started along c. All the others leave it out.", "The polarisation is averaged over about 0.1 eV.", "Moments that are too large can reverse the polarisation's sign, as they do in iron.", "In our tests r²SCAN made most magnetic metals' net moments too large, a few by over half. A weak moment can be several times too large, and even a large one may not be real."], "caution": "Some of these results are doubtful; see the notes after them.", "values": {"magnetic_order": "ferrimagnetic", "kind_of_order_is_decided_in_this_method": true, "net_moment_μB_per_formula_unit": 2.07, "magnetisation_T": 0.45, "site_moments_μB": {"Mo": -0.81, "Mn": 3.03, "Ir": 0.04}, "spin_polarisation_at_fermi_level_percent": 75, "with_spin_orbit": {"sizes_of_spin_moments_μB": {"Mo": 0.8, "Mn": 3.03}, "net_spin_moment_μB_per_formula_unit": 2.08}, "without_it_on_the_same_k_points": {"sizes_of_spin_moments_μB": {"Mo": 0.81, "Mn": 3.04}, "net_spin_moment_μB_per_formula_unit": 2.07}, "list_of_orders": [{"order": "parallel spins on Mn with Mo opposed", "energy_meV_per_magnetic_atom": 0}, {"order": "spins opposed in 1/4 of the Mn–Mn pairs at 4.23 Å and half at 5.99 Å", "energy_meV_per_magnetic_atom": 16.3}, {"order": "spins opposed in half of the Mn–Mn pairs at 4.23 Å and all at 5.99 Å", "energy_meV_per_magnetic_atom": 89}, {"order": "spins opposed in 2/3 of the Mn–Mn pairs at 4.23 Å and 1/3 at 5.99 Å", "energy_meV_per_magnetic_atom": 107}]}, "structure": {"cell": {"a": 5.986}, "sites": [["Mo", "4a", 0, 0, 0], ["Mn", "4c", 0.25, 0.25, 0.25], ["Ir", "4b", 0.5, 0.5, 0.5], ["Si", "4d", 0.75, 0.75, 0.75]], "relaxed_in": "r²SCAN", "starting_structure": "a calculated one from the Alexandria database"}, "ground_state": {"method": "r²SCAN", "program": "dft", "energy_above_hull_meV_per_atom": 96}, "notes_on_the_results": {"notes": ["By their coarse meshes of k-points, the list's energies can be several meV off.", "This is the lowest state found from six collinear starts. The list's distances and energies, per Mn, are from rougher runs with fewer k-points, on the structure relaxed from parallel spins. With the two compared states relaxed and with the full k-points, the best other state whose large spins aren't parallel lies 12.5 meV per Mn higher. The best other state turns over less often than the simplest orders do, as with two layers up and two down, or unevenly, as with one spin in four. Against parallel spins, the lowest of the simplest lies at +85 meV per Mn with the full k-points. The list leaves out further states, from +121 up."]}}